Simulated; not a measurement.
{"material": "amorphous Hf₀.₇Ge₀.₃O₁.₄₅N₀.₃₆ on 4H-SiC", "family": "amorphous insulators on GaN and silicon carbide", "design": {"channel": "4H-SiC", "host": "Hf", "guest": "Ge", "share": 0.3, "nitrogen": 0.2}, "what": "one periodic stack of amorphous Hf₀.₇Ge₀.₃O₁.₄₅N₀.₃₆ and 4H-SiC(0001), with two interfaces", "formula": "Hf26C120Ge11H24N16O62Si120", "method": "Quenched from the melt with the learned potential PET-MAD, and partly relaxed in r²SCAN with the channel's inner planes held. The barriers use this stack's line-up, HSE06 edges for the channel, and dielectric-dependent PBE0 edges for the vibrating glass. The channel is two mirrored halves, whose backs are capped with hydrogen and face each other across a gap.", "check_against_measurements": {"summary": "Barriers for holes were compared with 18 photoemission values from three groups, mostly of simple oxides on GaN. A change of insulator within one group's values was 0.63 eV off, against 1.03 eV for predicting no change, but among the metal oxides alone it was hardly better than predicting no change. Barriers for electrons failed the same check (1.6 eV off, no better than no change), and oxynitrides, the interface's own dipole and the other properties are unchecked.", "properties": {"barrier for holes": {"bar": "missed, with an error in a change of 0.63 eV, where 0.5 was allowed and predicting no change gives 1.03", "least_change_taken_as_resolved": "0.65 eV"}}, "failed": {"barrier for electrons": "an error in a change of 1.63 eV, against a bar of 0.50 and 1.60 for predicting no change"}}, "known_limit": "Against 12 measured cases on GaN and SiC, ten of this method's conduction edges were within about 0.8 eV, as often high as low. MgO's was about 3 eV too low, and that of an oxide of Al and Ti 1.5 eV too high. So a change in the barrier for electrons between insulators was no better than predicting none.", "caveats": ["By our own rule, a cell is partly crystallised if its cations' strongest Bragg peak is over half a perfect crystal's. Glassy ones have 0.15 to 0.4 of it, and some lie between.", "The hybrid's gaps of these glasses can miss those of real films by about 2 eV either way. Silica's is 9.9 eV against a measured 8.9 (Afanas'ev and Stesmans, 2000), and MgO's barriers on GaN are 2.3 eV for holes and 0.1 for electrons, against a measured 1.2 and 2.8 (Supardan and colleagues, 2019)."], "against_photoemission": "This very pair wasn't compared. In the check's HfO₂ on 4H-SiC, the insulator's conduction edge over the channel's valence edge is 0.23 eV above one group's measured value, and the barrier for holes is 0.57 eV above one group's measured value. Nitrogen moves the valence edge, and this design may miss by another amount.", "quench_ps": 13.8, "partly_crystallised": false, "strongest_bragg_peak_of_the_cations": 0.296, "barriers_ev": {"electrons": 0.451, "holes": 1.302}, "r2scan_gap_at_one_k_point_ev": 2.694, "largest_force_left_ev_angstrom": 1.009, "structure_from_learned_potential": {"lattice_angstrom": [[9.228, 5.328, 0.0], [-9.228, 5.328, 0.0], [0.0, 0.0, 45.031]], "sites_fractional": [["Si", 0.9994, 0.5059, 0.6088], ["Si", 0.1703, 0.8401, 0.6087], ["Si", 0.9996, 0.9979, 0.6101], ["Si", 0.1747, 0.3402, 0.6114], ["Si", 0.3325, 0.671, 0.6077], ["Si", 0.335, 0.1691, 0.6087], ["Si", 0.5041, 0.5058, 0.608], ["Si", 0.6615, 0.8347, 0.61], ["Si", 0.5006, 0.0047, 0.6076], ["Si", 0.6692, 0.3363, 0.6078], ["Si", 0.8336, 0.6687, 0.6079], ["Si", 0.8351, 0.1691, 0.6077], ["C", 0.1663, 0.6711, 0.5943], ["C", 0.3348, 0.0047, 0.594], ["C", 0.1671, 0.1692, 0.5963], ["C", 0.3356, 0.5045, 0.5946], ["C", 0.4986, 0.837, 0.594], ["C", 0.5011, 0.3356, 0.5946], ["C", 0.6682, 0.6719, 0.5945], ["C", 0.8336, 0.0, 0.5956], ["C", 0.6683, 0.1695, 0.5935], ["C", 0.8331, 0.5016, 0.5938], ["C", 0.0021, 0.8354, 0.5945], ["C", 0.0052, 0.3383, 0.5961], ["Si", 0.1664, 0.6675, 0.5527], ["Si", 0.3334, 0.0008, 0.5524], ["Si", 0.1664, 0.1672, 0.5535], ["Si", 0.3334, 0.5005, 0.5529], ["Si", 0.4998, 0.8339, 0.5526], ["Si", 0.5, 0.3334, 0.5527], ["Si", 0.6668, 0.6679, 0.5528], ["Si", 0.8333, 0.9994, 0.5533], ["Si", 0.6668, 0.167, 0.5523], ["Si", 0.8333, 0.5, 0.5524], ["Si", 0.0005, 0.8338, 0.5528], ["Si", 0.0015, 0.3344, 0.5535], ["C", 0.1667, 0.5, 0.5388], ["C", 0.3333, 0.8333, 0.5388], ["C", 0.1667, 1.0, 0.5388], ["C", 0.3333, 0.3333, 0.5388], ["C", 0.5, 0.6667, 0.5388], ["C", 0.5, 0.1667, 0.5388], ["C", 0.6667, 0.5, 0.5388], ["C", 0.8333, 0.8333, 0.5388], ["C", 0.6667, 1.0, 0.5388], ["C", 0.8333, 0.3333, 0.5388], ["C", 0.0, 0.6667, 0.5388], ["C", 0.0, 0.1667, 0.5388], ["Si", 0.1667, 0.5, 0.4967], ["Si", 0.3333, 0.8333, 0.4967], ["Si", 0.1667, 1.0, 0.4967], ["Si", 0.3333, 0.3333, 0.4967], ["Si", 0.5, 0.6667, 0.4967], ["Si", 0.5, 0.1667, 0.4967], ["Si", 0.6667, 0.5, 0.4967], ["Si", 0.8333, 0.8333, 0.4967], ["Si", 0.6667, 1.0, 0.4967], ["Si", 0.8333, 0.3333, 0.4967], ["Si", 0.0, 0.6667, 0.4967], ["Si", 0.0, 0.1667, 0.4967], ["C", 0.1667, 0.6667, 0.4827], ["C", 0.3333, 0.0, 0.4827], ["C", 0.1667, 0.1667, 0.4827], ["C", 0.3333, 0.5, 0.4827], ["C", 0.5, 0.8333, 0.4827], ["C", 0.5, 0.3333, 0.4827], ["C", 0.6667, 0.6667, 0.4827], ["C", 0.8333, 0.0, 0.4827], ["C", 0.6667, 0.1667, 0.4827], ["C", 0.8333, 0.5, 0.4827], ["C", 0.0, 0.8333, 0.4827], ["C", 0.0, 0.3333, 0.4827], ["Si", 0.1667, 0.6667, 0.4408], ["Si", 0.3333, 0.0, 0.4408], ["Si", 0.1667, 0.1667, 0.4408], ["Si", 0.3333, 0.5, 0.4408], ["Si", 0.5, 0.8333, 0.4408], ["Si", 0.5, 0.3333, 0.4408], ["Si", 0.6667, 0.6667, 0.4408], ["Si", 0.8333, 0.0, 0.4408], ["Si", 0.6667, 0.1667, 0.4408], ["Si", 0.8333, 0.5, 0.4408], ["Si", 0.0, 0.8333, 0.4408], ["Si", 0.0, 0.3333, 0.4408], ["C", 1.0, 0.5, 0.427], ["C", 0.1667, 0.8333, 0.427], ["C", 0.0, 0.0, 0.427], ["C", 0.1667, 0.3333, 0.427], ["C", 0.3333, 0.6667, 0.427], ["C", 0.3333, 0.1667, 0.427], ["C", 0.5, 0.5, 0.427], ["C", 0.6667, 0.8333, 0.427], ["C", 0.5, 1.0, 0.427], ["C", 0.6667, 0.3333, 0.427], ["C", 0.8333, 0.6667, 0.427], ["C", 0.8333, 0.1667, 0.427], ["Si", 1.0, 0.5, 0.3849], ["Si", 0.1667, 0.8333, 0.3849], ["Si", 0.0, 0.0, 0.3849], ["Si", 0.1667, 0.3333, 0.3849], ["Si", 0.3333, 0.6667, 0.3849], ["Si", 0.3333, 0.1667, 0.3849], ["Si", 0.5, 0.5, 0.3849], ["Si", 0.6667, 0.8333, 0.3849], ["Si", 0.5, 1.0, 0.3849], ["Si", 0.6667, 0.3333, 0.3849], ["Si", 0.8333, 0.6667, 0.3849], ["Si", 0.8333, 0.1667, 0.3849], ["C", 0.1667, 0.6667, 0.3709], ["C", 0.3333, 0.0, 0.3709], ["C", 0.1667, 0.1667, 0.3709], ["C", 0.3333, 0.5, 0.3709], ["C", 0.5, 0.8333, 0.3709], ["C", 0.5, 0.3333, 0.3709], ["C", 0.6667, 0.6667, 0.3709], ["C", 0.8333, 0.0, 0.3709], ["C", 0.6667, 0.1667, 0.3709], ["C", 0.8333, 0.5, 0.3709], ["C", 0.0, 0.8333, 0.3709], ["C", 0.0, 0.3333, 0.3709], ["H", 0.1667, 0.6667, 0.3471], ["H", 0.3333, 0.0, 0.3471], ["H", 0.1667, 0.1667, 0.3471], ["H", 0.3333, 0.5, 0.3471], ["H", 0.5, 0.8333, 0.3471], ["H", 0.5, 0.3333, 0.3471], ["H", 0.6667, 0.6667, 0.3471], ["H", 0.8333, 0.0, 0.3471], ["H", 0.6667, 0.1667, 0.3471], ["H", 0.8333, 0.5, 0.3471], ["H", 0.0, 0.8333, 0.3471], ["H", 0.0, 0.3333, 0.3471], ["Si", 0.9979, 0.5034, 0.9978], ["Si", 0.1676, 0.8368, 0.9997], ["Si", 0.9937, 0.9986, 0.9989], ["Si", 0.161, 0.3327, 0.0007], ["Si", 0.332, 0.6707, 0.9998], ["Si", 0.3295, 0.1692, 0.9978], ["Si", 0.4966, 0.5007, 0.0009], ["Si", 0.6651, 0.8324, 0.9984], ["Si", 0.5012, 0.0077, 0.999], ["Si", 0.6656, 0.3389, 0.0022], ["Si", 0.8302, 0.6682, 0.0], ["Si", 0.8308, 0.1689, 0.0012], ["C", 0.165, 0.669, 0.0135], ["C", 0.333, 0.0043, 0.0133], ["C", 0.1633, 0.1663, 0.0134], ["C", 0.3295, 0.5021, 0.0138], ["C", 0.5, 0.8375, 0.0126], ["C", 0.4957, 0.3328, 0.014], ["C", 0.6644, 0.6677, 0.0143], ["C", 0.8296, 0.9998, 0.0139], ["C", 0.6647, 0.1704, 0.0148], ["C", 0.8335, 0.5038, 0.0142], ["C", 0.9991, 0.8345, 0.0133], ["C", 0.9976, 0.337, 0.0143], ["Si", 0.1662, 0.6669, 0.0555], ["Si", 0.3334, 0.001, 0.0554], ["Si", 0.1661, 0.1663, 0.0554], ["Si", 0.3325, 0.5005, 0.0558], ["Si", 0.5002, 0.8343, 0.0552], ["Si", 0.4987, 0.3326, 0.0559], ["Si", 0.6665, 0.6671, 0.0559], ["Si", 0.8327, 0.9996, 0.0556], ["Si", 0.6661, 0.1669, 0.0563], ["Si", 0.8339, 0.5009, 0.0559], ["Si", 1.0, 0.8336, 0.0555], ["Si", 0.9998, 0.3343, 0.0559], ["C", 0.1667, 0.5, 0.0698], ["C", 0.3333, 0.8333, 0.0698], ["C", 0.1667, 1.0, 0.0698], ["C", 0.3333, 0.3333, 0.0698], ["C", 0.5, 0.6667, 0.0698], ["C", 0.5, 0.1667, 0.0698], ["C", 0.6667, 0.5, 0.0698], ["C", 0.8333, 0.8333, 0.0698], ["C", 0.6667, 1.0, 0.0698], ["C", 0.8333, 0.3333, 0.0698], ["C", 0.0, 0.6667, 0.0698], ["C", 0.0, 0.1667, 0.0698], ["Si", 0.1667, 0.5, 0.1118], ["Si", 0.3333, 0.8333, 0.1118], ["Si", 0.1667, 1.0, 0.1118], ["Si", 0.3333, 0.3333, 0.1118], ["Si", 0.5, 0.6667, 0.1118], ["Si", 0.5, 0.1667, 0.1118], ["Si", 0.6667, 0.5, 0.1118], ["Si", 0.8333, 0.8333, 0.1118], ["Si", 0.6667, 1.0, 0.1118], ["Si", 0.8333, 0.3333, 0.1118], ["Si", 0.0, 0.6667, 0.1118], ["Si", 0.0, 0.1667, 0.1118], ["C", 0.1667, 0.6667, 0.1258], ["C", 0.3333, 0.0, 0.1258], ["C", 0.1667, 0.1667, 0.1258], ["C", 0.3333, 0.5, 0.1258], ["C", 0.5, 0.8333, 0.1258], ["C", 0.5, 0.3333, 0.1258], ["C", 0.6667, 0.6667, 0.1258], ["C", 0.8333, 0.0, 0.1258], ["C", 0.6667, 0.1667, 0.1258], ["C", 0.8333, 0.5, 0.1258], ["C", 0.0, 0.8333, 0.1258], ["C", 0.0, 0.3333, 0.1258], ["Si", 0.1667, 0.6667, 0.1678], ["Si", 0.3333, 0.0, 0.1678], ["Si", 0.1667, 0.1667, 0.1678], ["Si", 0.3333, 0.5, 0.1678], ["Si", 0.5, 0.8333, 0.1678], ["Si", 0.5, 0.3333, 0.1678], ["Si", 0.6667, 0.6667, 0.1678], ["Si", 0.8333, 0.0, 0.1678], ["Si", 0.6667, 0.1667, 0.1678], ["Si", 0.8333, 0.5, 0.1678], ["Si", 0.0, 0.8333, 0.1678], ["Si", 0.0, 0.3333, 0.1678], ["C", 1.0, 0.5, 0.1816], ["C", 0.1667, 0.8333, 0.1816], ["C", 0.0, 0.0, 0.1816], ["C", 0.1667, 0.3333, 0.1816], ["C", 0.3333, 0.6667, 0.1816], ["C", 0.3333, 0.1667, 0.1816], ["C", 0.5, 0.5, 0.1816], ["C", 0.6667, 0.8333, 0.1816], ["C", 0.5, 1.0, 0.1816], ["C", 0.6667, 0.3333, 0.1816], ["C", 0.8333, 0.6667, 0.1816], ["C", 0.8333, 0.1667, 0.1816], ["Si", 1.0, 0.5, 0.2237], ["Si", 0.1667, 0.8333, 0.2237], ["Si", 0.0, 0.0, 0.2237], ["Si", 0.1667, 0.3333, 0.2237], ["Si", 0.3333, 0.6667, 0.2237], ["Si", 0.3333, 0.1667, 0.2237], ["Si", 0.5, 0.5, 0.2237], ["Si", 0.6667, 0.8333, 0.2237], ["Si", 0.5, 1.0, 0.2237], ["Si", 0.6667, 0.3333, 0.2237], ["Si", 0.8333, 0.6667, 0.2237], ["Si", 0.8333, 0.1667, 0.2237], ["C", 0.1667, 0.6667, 0.2377], ["C", 0.3333, 0.0, 0.2377], ["C", 0.1667, 0.1667, 0.2377], ["C", 0.3333, 0.5, 0.2377], ["C", 0.5, 0.8333, 0.2377], ["C", 0.5, 0.3333, 0.2377], ["C", 0.6667, 0.6667, 0.2377], ["C", 0.8333, 0.0, 0.2377], ["C", 0.6667, 0.1667, 0.2377], ["C", 0.8333, 0.5, 0.2377], ["C", 0.0, 0.8333, 0.2377], ["C", 0.0, 0.3333, 0.2377], ["H", 0.1667, 0.6667, 0.2614], ["H", 0.3333, 0.0, 0.2614], ["H", 0.1667, 0.1667, 0.2614], ["H", 0.3333, 0.5, 0.2614], ["H", 0.5, 0.8333, 0.2614], ["H", 0.5, 0.3333, 0.2614], ["H", 0.6667, 0.6667, 0.2614], ["H", 0.8333, 0.0, 0.2614], ["H", 0.6667, 0.1667, 0.2614], ["H", 0.8333, 0.5, 0.2614], ["H", 0.0, 0.8333, 0.2614], ["H", 0.0, 0.3333, 0.2614], ["O", 0.9607, 0.7984, 0.9142], ["Hf", 0.4542, 0.3954, 0.9265], ["O", 0.1461, 0.3279, 0.9642], ["N", 0.5, 0.0162, 0.6464], ["Hf", 0.1643, 0.4899, 0.9361], ["O", 0.8223, 0.6615, 0.9637], ["O", 0.4858, 0.4882, 0.9656], ["Hf", 0.8733, 0.8274, 0.8241], ["O", 0.6326, 0.8287, 0.6452], ["O", 0.598, 0.6806, 0.7499], ["O", 0.6007, 0.748, 0.8939], ["O", 0.8509, 0.1444, 0.7488], ["Ge", 0.6452, 0.3837, 0.8115], ["O", 0.1372, 0.1557, 0.913], ["Hf", 0.3856, 0.6565, 0.8793], ["N", 0.1956, 0.2884, 0.8082], ["O", 0.8085, 0.9006, 0.7814], ["Hf", 0.3833, 0.5201, 0.7371], ["O", 0.667, 0.6782, 0.8161], ["O", 0.0017, 0.5239, 0.6447], ["O", 0.9936, 0.7755, 0.8485], ["O", 0.8249, 0.949, 0.8469], ["Hf", 0.3455, 0.8291, 0.8202], ["Hf", 0.6805, 0.9508, 0.8733], ["O", 0.2015, 0.7161, 0.7889], ["N", 0.3249, 0.4675, 0.9094], ["Hf", 0.961, 0.1433, 0.9359], ["Ge", 0.9634, 0.0763, 0.78], ["O", 0.6757, 0.3292, 0.6445], ["O", 0.7085, 0.4616, 0.7759], ["O", 0.6995, 0.1699, 0.6966], ["Hf", 0.1484, 0.9991, 0.9346], ["O", 0.0238, 0.4261, 0.7989], ["O", 0.0522, 0.9948, 0.804], ["O", 0.4138, 0.3545, 0.752], ["N", 0.3757, 0.5836, 0.7871], ["Hf", 0.5919, 0.7756, 0.7898], ["O", 0.656, 0.1327, 0.8677], ["O", 0.025, 0.3276, 0.9094], ["O", 0.1812, 0.0133, 0.6953], ["O", 0.1868, 0.8618, 0.6449], ["Ge", 0.6741, 0.1739, 0.6597], ["N", 0.2538, 0.9334, 0.9042], ["O", 0.2349, 0.1621, 0.8612], ["O", 0.8339, 0.6618, 0.6432], ["N", 0.5202, 0.9283, 0.7802], ["O", 0.961, 0.0931, 0.695], ["Hf", 0.3517, 0.8544, 0.9345], ["Ge", 0.3698, 0.4514, 0.8164], ["N", 0.6323, 0.872, 0.708], ["Hf", 0.4829, 0.8216, 0.6753], ["O", 0.664, 0.5493, 0.918], ["Ge", 0.6857, 0.738, 0.7129], ["Hf", 0.0863, 0.7452, 0.8823], ["O", 0.2038, 0.3567, 0.6475], ["N", 0.9983, 0.512, 0.9598], ["O", 0.3384, 0.1683, 0.6463], ["Hf", 0.2963, 0.1507, 0.7362], ["Hf", 0.1746, 0.3033, 0.8762], ["O", 0.665, 0.8141, 0.9624], ["Hf", 0.901, 0.6139, 0.6804], ["Ge", 0.991, 0.9572, 0.6846], ["N", 0.51, 0.0264, 0.9602], ["Hf", 0.6524, 0.0485, 0.7318], ["N", 0.5496, 0.1715, 0.7439], ["Ge", 0.5026, 0.0909, 0.78], ["Ge", 0.6763, 0.185, 0.9482], ["O", 0.2311, 0.6658, 0.9093], ["Hf", 0.6185, 0.3872, 0.7364], ["Hf", 0.3806, 0.3585, 0.6736], ["O", 0.0968, 0.1254, 0.75], ["O", 0.5489, 0.5379, 0.7049], ["O", 0.4399, 0.2453, 0.7004], ["N", 0.3223, 0.4936, 0.8517], ["O", 0.3236, 0.6754, 0.644], ["O", 0.4881, 0.9219, 0.8987], ["O", 0.3866, 0.9267, 0.6962], ["N", 0.8236, 0.1729, 0.9636], ["N", 0.9833, 0.9916, 0.9612], ["Hf", 0.8355, 0.3359, 0.8707], ["O", 0.3535, 0.0079, 0.8365], ["O", 0.1876, 0.8544, 0.9629], ["Hf", 0.0289, 0.2556, 0.722], ["O", 0.3256, 0.6767, 0.963], ["O", 0.2495, 0.335, 0.7088], ["O", 0.3188, 0.1696, 0.961], ["O", 0.7704, 0.4281, 0.841], ["O", 0.6718, 0.3424, 0.9649], ["Hf", 0.7575, 0.7742, 0.9277], ["Hf", 0.4342, 0.0771, 0.8792], ["N", 0.9795, 0.2761, 0.8539], ["O", 0.8219, 0.1691, 0.6436], ["O", 0.7454, 0.2971, 0.9161], ["O", 0.2359, 0.7189, 0.8559], ["O", 0.6108, 0.2019, 0.8085], ["N", 0.465, 0.3501, 0.8182], ["O", 0.0004, 0.9824, 0.6457], ["O", 0.3191, 0.0672, 0.7776], ["O", 0.1687, 0.4676, 0.7461], ["O", 0.0967, 0.6739, 0.694], ["Ge", 0.1847, 0.5484, 0.7816], ["O", 0.5117, 0.8158, 0.8408], ["Hf", 0.1564, 0.5463, 0.6767], ["Hf", 0.8375, 0.5149, 0.9343], ["Hf", 0.2624, 0.1428, 0.8186], ["O", 0.3528, 0.6273, 0.6992], ["O", 0.4678, 0.2443, 0.9021], ["O", 0.773, 0.4668, 0.7074], ["O", 0.001, 0.3753, 0.6942], ["Ge", 0.3185, 0.999, 0.6692], ["N", 0.8656, 0.7792, 0.7005], ["Ge", 0.0168, 0.2692, 0.8149], ["O", 0.5076, 0.4989, 0.6437], ["O", 0.8123, 0.9881, 0.9098], ["O", 0.9376, 0.5384, 0.8943]]}, "structure_after_r2scan": {"lattice_angstrom": [[9.228, 5.328, 0.0], [-9.228, 5.328, 0.0], [0.0, 0.0, 45.031]], "sites_fractional": [["Si", 0.9989, 0.5003, 0.6084], ["Si", 0.1692, 0.8357, 0.6084], ["Si", 0.9996, 0.9947, 0.61], ["Si", 0.1741, 0.3362, 0.6109], ["Si", 0.3326, 0.6672, 0.6074], ["Si", 0.3345, 0.1653, 0.6082], ["Si", 0.504, 0.5021, 0.6082], ["Si", 0.6626, 0.8317, 0.6098], ["Si", 0.5002, 0.0007, 0.6074], ["Si", 0.6693, 0.3333, 0.608], ["Si", 0.8348, 0.6655, 0.6083], ["Si", 0.8356, 0.1658, 0.6076], ["C", 0.1659, 0.6672, 0.5946], ["C", 0.3344, 0.001, 0.5941], ["C", 0.1669, 0.1659, 0.5963], ["C", 0.3359, 0.5013, 0.5947], ["C", 0.4989, 0.8337, 0.5942], ["C", 0.5013, 0.3326, 0.5949], ["C", 0.6688, 0.6686, 0.595], ["C", 0.834, 0.9974, 0.5957], ["C", 0.6682, 0.1665, 0.5938], ["C", 0.8332, 0.4985, 0.594], ["C", 0.0018, 0.8326, 0.5946], ["C", 0.0049, 0.3344, 0.5959], ["Si", 0.1661, 0.6668, 0.5527], ["Si", 0.3334, 0.0001, 0.5524], ["Si", 0.1663, 0.1666, 0.5534], ["Si", 0.3335, 0.5, 0.5529], ["Si", 0.4999, 0.8334, 0.5525], ["Si", 0.5002, 0.3331, 0.5528], ["Si", 0.667, 0.6673, 0.553], ["Si", 0.8334, 0.9989, 0.5533], ["Si", 0.6667, 0.1666, 0.5523], ["Si", 0.8332, 0.4995, 0.5525], ["Si", 0.0003, 0.8332, 0.5528], ["Si", 0.0016, 0.3337, 0.5533], ["C", 0.1667, 0.5, 0.5388], ["C", 0.3333, 0.8333, 0.5388], ["C", 0.1667, 1.0, 0.5388], ["C", 0.3333, 0.3333, 0.5388], ["C", 0.5, 0.6667, 0.5388], ["C", 0.5, 0.1667, 0.5388], ["C", 0.6667, 0.5, 0.5388], ["C", 0.8333, 0.8333, 0.5388], ["C", 0.6667, 1.0, 0.5388], ["C", 0.8333, 0.3333, 0.5388], ["C", 0.0, 0.6667, 0.5388], ["C", 0.0, 0.1667, 0.5388], ["Si", 0.1667, 0.5, 0.4967], ["Si", 0.3333, 0.8333, 0.4967], ["Si", 0.1667, 1.0, 0.4967], ["Si", 0.3333, 0.3333, 0.4967], ["Si", 0.5, 0.6667, 0.4967], ["Si", 0.5, 0.1667, 0.4967], ["Si", 0.6667, 0.5, 0.4967], ["Si", 0.8333, 0.8333, 0.4967], ["Si", 0.6667, 1.0, 0.4967], ["Si", 0.8333, 0.3333, 0.4967], ["Si", 0.0, 0.6667, 0.4967], ["Si", 0.0, 0.1667, 0.4967], ["C", 0.1667, 0.6667, 0.4827], ["C", 0.3333, 0.0, 0.4827], ["C", 0.1667, 0.1667, 0.4827], ["C", 0.3333, 0.5, 0.4827], ["C", 0.5, 0.8333, 0.4827], ["C", 0.5, 0.3333, 0.4827], ["C", 0.6667, 0.6667, 0.4827], ["C", 0.8333, 0.0, 0.4827], ["C", 0.6667, 0.1667, 0.4827], ["C", 0.8333, 0.5, 0.4827], ["C", 0.0, 0.8333, 0.4827], ["C", 0.0, 0.3333, 0.4827], ["Si", 0.1667, 0.6667, 0.4408], ["Si", 0.3333, 0.0, 0.4408], ["Si", 0.1667, 0.1667, 0.4408], ["Si", 0.3333, 0.5, 0.4408], ["Si", 0.5, 0.8333, 0.4408], ["Si", 0.5, 0.3333, 0.4408], ["Si", 0.6667, 0.6667, 0.4408], ["Si", 0.8333, 0.0, 0.4408], ["Si", 0.6667, 0.1667, 0.4408], ["Si", 0.8333, 0.5, 0.4408], ["Si", 0.0, 0.8333, 0.4408], ["Si", 0.0, 0.3333, 0.4408], ["C", 1.0, 0.5, 0.427], ["C", 0.1667, 0.8333, 0.427], ["C", 0.0, 0.0, 0.427], ["C", 0.1667, 0.3333, 0.427], ["C", 0.3333, 0.6667, 0.427], ["C", 0.3333, 0.1667, 0.427], ["C", 0.5, 0.5, 0.427], ["C", 0.6667, 0.8333, 0.427], ["C", 0.5, 1.0, 0.427], ["C", 0.6667, 0.3333, 0.427], ["C", 0.8333, 0.6667, 0.427], ["C", 0.8333, 0.1667, 0.427], ["Si", 1.0, 0.5, 0.3849], ["Si", 0.1667, 0.8333, 0.3849], ["Si", 0.0, 0.0, 0.3849], ["Si", 0.1667, 0.3333, 0.3849], ["Si", 0.3333, 0.6667, 0.3849], ["Si", 0.3333, 0.1667, 0.3849], ["Si", 0.5, 0.5, 0.3849], ["Si", 0.6667, 0.8333, 0.3849], ["Si", 0.5, 1.0, 0.3849], ["Si", 0.6667, 0.3333, 0.3849], ["Si", 0.8333, 0.6667, 0.3849], ["Si", 0.8333, 0.1667, 0.3849], ["C", 0.1667, 0.6667, 0.3709], ["C", 0.3333, 0.0, 0.3709], ["C", 0.1667, 0.1667, 0.3709], ["C", 0.3333, 0.5, 0.3709], ["C", 0.5, 0.8333, 0.3709], ["C", 0.5, 0.3333, 0.3709], ["C", 0.6667, 0.6667, 0.3709], ["C", 0.8333, 0.0, 0.3709], ["C", 0.6667, 0.1667, 0.3709], ["C", 0.8333, 0.5, 0.3709], ["C", 0.0, 0.8333, 0.3709], ["C", 0.0, 0.3333, 0.3709], ["H", 0.1667, 0.6667, 0.3471], ["H", 0.3333, 0.0, 0.3471], ["H", 0.1667, 0.1667, 0.3471], ["H", 0.3333, 0.5, 0.3471], ["H", 0.5, 0.8333, 0.3471], ["H", 0.5, 0.3333, 0.3471], ["H", 0.6667, 0.6667, 0.3471], ["H", 0.8333, 0.0, 0.3471], ["H", 0.6667, 0.1667, 0.3471], ["H", 0.8333, 0.5, 0.3471], ["H", 0.0, 0.8333, 0.3471], ["H", 0.0, 0.3333, 0.3471], ["Si", 0.9959, 0.5016, 0.9992], ["Si", 0.168, 0.8339, 0.0006], ["Si", 0.994, 0.9949, 0.9989], ["Si", 0.1622, 0.3321, 0.0005], ["Si", 0.3303, 0.6661, 0.0002], ["Si", 0.3295, 0.1669, 0.9991], ["Si", 0.4947, 0.4978, 1.0], ["Si", 0.6641, 0.8299, 0.9987], ["Si", 0.5013, 0.0058, 0.9992], ["Si", 0.665, 0.3372, 0.0019], ["Si", 0.8283, 0.6654, 0.0005], ["Si", 0.831, 0.1666, 0.0009], ["C", 0.1646, 0.6664, 0.014], ["C", 0.3331, 0.0023, 0.0137], ["C", 0.1626, 0.1649, 0.0132], ["C", 0.3297, 0.4995, 0.0137], ["C", 0.4987, 0.8348, 0.0124], ["C", 0.496, 0.3322, 0.0138], ["C", 0.6622, 0.6648, 0.014], ["C", 0.8298, 0.9978, 0.0136], ["C", 0.6654, 0.1693, 0.0145], ["C", 0.8314, 0.5016, 0.0144], ["C", 0.9986, 0.8314, 0.0134], ["C", 0.9979, 0.3348, 0.0141], ["Si", 0.166, 0.6663, 0.0559], ["Si", 0.3336, 0.0007, 0.0557], ["Si", 0.1657, 0.1661, 0.0555], ["Si", 0.3326, 0.4999, 0.0558], ["Si", 0.4999, 0.8337, 0.0553], ["Si", 0.4989, 0.3328, 0.0559], ["Si", 0.6657, 0.6663, 0.0558], ["Si", 0.8327, 0.9992, 0.0556], ["Si", 0.6662, 0.1667, 0.0562], ["Si", 0.8334, 0.5004, 0.0561], ["Si", 0.9997, 0.833, 0.0557], ["Si", 0.9997, 0.3338, 0.0558], ["C", 0.1667, 0.5, 0.0698], ["C", 0.3333, 0.8333, 0.0698], ["C", 0.1667, 1.0, 0.0698], ["C", 0.3333, 0.3333, 0.0698], ["C", 0.5, 0.6667, 0.0698], ["C", 0.5, 0.1667, 0.0698], ["C", 0.6667, 0.5, 0.0698], ["C", 0.8333, 0.8333, 0.0698], ["C", 0.6667, 1.0, 0.0698], ["C", 0.8333, 0.3333, 0.0698], ["C", 0.0, 0.6667, 0.0698], ["C", 0.0, 0.1667, 0.0698], ["Si", 0.1667, 0.5, 0.1118], ["Si", 0.3333, 0.8333, 0.1118], ["Si", 0.1667, 1.0, 0.1118], ["Si", 0.3333, 0.3333, 0.1118], ["Si", 0.5, 0.6667, 0.1118], ["Si", 0.5, 0.1667, 0.1118], ["Si", 0.6667, 0.5, 0.1118], ["Si", 0.8333, 0.8333, 0.1118], ["Si", 0.6667, 1.0, 0.1118], ["Si", 0.8333, 0.3333, 0.1118], ["Si", 0.0, 0.6667, 0.1118], ["Si", 0.0, 0.1667, 0.1118], ["C", 0.1667, 0.6667, 0.1258], ["C", 0.3333, 0.0, 0.1258], ["C", 0.1667, 0.1667, 0.1258], ["C", 0.3333, 0.5, 0.1258], ["C", 0.5, 0.8333, 0.1258], ["C", 0.5, 0.3333, 0.1258], ["C", 0.6667, 0.6667, 0.1258], ["C", 0.8333, 0.0, 0.1258], ["C", 0.6667, 0.1667, 0.1258], ["C", 0.8333, 0.5, 0.1258], ["C", 0.0, 0.8333, 0.1258], ["C", 0.0, 0.3333, 0.1258], ["Si", 0.1667, 0.6667, 0.1678], ["Si", 0.3333, 0.0, 0.1678], ["Si", 0.1667, 0.1667, 0.1678], ["Si", 0.3333, 0.5, 0.1678], ["Si", 0.5, 0.8333, 0.1678], ["Si", 0.5, 0.3333, 0.1678], ["Si", 0.6667, 0.6667, 0.1678], ["Si", 0.8333, 0.0, 0.1678], ["Si", 0.6667, 0.1667, 0.1678], ["Si", 0.8333, 0.5, 0.1678], ["Si", 0.0, 0.8333, 0.1678], ["Si", 0.0, 0.3333, 0.1678], ["C", 1.0, 0.5, 0.1816], ["C", 0.1667, 0.8333, 0.1816], ["C", 0.0, 0.0, 0.1816], ["C", 0.1667, 0.3333, 0.1816], ["C", 0.3333, 0.6667, 0.1816], ["C", 0.3333, 0.1667, 0.1816], ["C", 0.5, 0.5, 0.1816], ["C", 0.6667, 0.8333, 0.1816], ["C", 0.5, 1.0, 0.1816], ["C", 0.6667, 0.3333, 0.1816], ["C", 0.8333, 0.6667, 0.1816], ["C", 0.8333, 0.1667, 0.1816], ["Si", 1.0, 0.5, 0.2237], ["Si", 0.1667, 0.8333, 0.2237], ["Si", 0.0, 0.0, 0.2237], ["Si", 0.1667, 0.3333, 0.2237], ["Si", 0.3333, 0.6667, 0.2237], ["Si", 0.3333, 0.1667, 0.2237], ["Si", 0.5, 0.5, 0.2237], ["Si", 0.6667, 0.8333, 0.2237], ["Si", 0.5, 1.0, 0.2237], ["Si", 0.6667, 0.3333, 0.2237], ["Si", 0.8333, 0.6667, 0.2237], ["Si", 0.8333, 0.1667, 0.2237], ["C", 0.1667, 0.6667, 0.2377], ["C", 0.3333, 0.0, 0.2377], ["C", 0.1667, 0.1667, 0.2377], ["C", 0.3333, 0.5, 0.2377], ["C", 0.5, 0.8333, 0.2377], ["C", 0.5, 0.3333, 0.2377], ["C", 0.6667, 0.6667, 0.2377], ["C", 0.8333, 0.0, 0.2377], ["C", 0.6667, 0.1667, 0.2377], ["C", 0.8333, 0.5, 0.2377], ["C", 0.0, 0.8333, 0.2377], ["C", 0.0, 0.3333, 0.2377], ["H", 0.1667, 0.6667, 0.2614], ["H", 0.3333, 0.0, 0.2614], ["H", 0.1667, 0.1667, 0.2614], ["H", 0.3333, 0.5, 0.2614], ["H", 0.5, 0.8333, 0.2614], ["H", 0.5, 0.3333, 0.2614], ["H", 0.6667, 0.6667, 0.2614], ["H", 0.8333, 0.0, 0.2614], ["H", 0.6667, 0.1667, 0.2614], ["H", 0.8333, 0.5, 0.2614], ["H", 0.0, 0.8333, 0.2614], ["H", 0.0, 0.3333, 0.2614], ["O", 0.9482, 0.7561, 0.915], ["Hf", 0.4617, 0.387, 0.9256], ["O", 0.1504, 0.3311, 0.9634], ["N", 0.4993, 0.0094, 0.6469], ["Hf", 0.1367, 0.4827, 0.9374], ["O", 0.8158, 0.6565, 0.9641], ["O", 0.4763, 0.4813, 0.9641], ["Hf", 0.8735, 0.8055, 0.8246], ["O", 0.6349, 0.8249, 0.6454], ["O", 0.5934, 0.6598, 0.7509], ["O", 0.6036, 0.7443, 0.8961], ["O", 0.8564, 0.123, 0.7505], ["Ge", 0.6515, 0.3621, 0.8107], ["O", 0.1384, 0.1408, 0.9125], ["Hf", 0.3933, 0.6692, 0.8805], ["N", 0.1967, 0.2693, 0.823], ["O", 0.8136, 0.8798, 0.7827], ["Hf", 0.3896, 0.498, 0.736], ["O", 0.6677, 0.655, 0.8171], ["O", 0.9987, 0.5063, 0.6449], ["O", 0.0008, 0.7625, 0.8489], ["O", 0.8223, 0.9205, 0.8486], ["Hf", 0.3506, 0.8078, 0.8191], ["Hf", 0.6868, 0.9479, 0.8738], ["O", 0.1998, 0.6902, 0.7891], ["N", 0.3406, 0.4513, 0.8973], ["Hf", 0.9641, 0.1379, 0.9362], ["Ge", 0.9652, 0.0575, 0.7802], ["O", 0.6752, 0.3238, 0.6452], ["O", 0.7111, 0.4381, 0.7751], ["O", 0.7048, 0.1556, 0.6963], ["Hf", 0.1623, 0.9988, 0.937], ["O", 0.0286, 0.403, 0.803], ["O", 0.056, 0.9821, 0.8061], ["O", 0.4212, 0.3358, 0.7522], ["N", 0.3756, 0.565, 0.7968], ["Hf", 0.5944, 0.7531, 0.7901], ["O", 0.6485, 0.1217, 0.8696], ["O", 0.0332, 0.3172, 0.9088], ["O", 0.1858, 0.0009, 0.6949], ["O", 0.1843, 0.8523, 0.645], ["Ge", 0.6742, 0.1672, 0.6594], ["N", 0.251, 0.9181, 0.9056], ["O", 0.263, 0.1296, 0.8639], ["O", 0.8397, 0.657, 0.6437], ["N", 0.5193, 0.9025, 0.7821], ["O", 0.9601, 0.0704, 0.698], ["Hf", 0.3576, 0.8466, 0.9361], ["Ge", 0.3829, 0.4305, 0.8226], ["N", 0.6288, 0.8493, 0.709], ["Hf", 0.4826, 0.8059, 0.675], ["O", 0.6624, 0.5397, 0.9173], ["Ge", 0.6899, 0.7199, 0.7124], ["Hf", 0.0897, 0.7306, 0.8827], ["O", 0.2017, 0.3518, 0.6477], ["N", 0.9921, 0.5095, 0.9607], ["O", 0.3382, 0.1612, 0.646], ["Hf", 0.3063, 0.1333, 0.7351], ["Hf", 0.1624, 0.2607, 0.8737], ["O", 0.6641, 0.8126, 0.9625], ["Hf", 0.908, 0.5977, 0.6794], ["Ge", 0.9935, 0.9414, 0.6839], ["N", 0.512, 0.0244, 0.96], ["Hf", 0.6605, 0.0332, 0.7306], ["N", 0.5463, 0.1455, 0.7434], ["Ge", 0.5054, 0.0677, 0.7798], ["Ge", 0.6779, 0.1856, 0.948], ["O", 0.2388, 0.6554, 0.9104], ["Hf", 0.6249, 0.3665, 0.7347], ["Hf", 0.3806, 0.3421, 0.6722], ["O", 0.1088, 0.1129, 0.7529], ["O", 0.56, 0.5209, 0.7056], ["O", 0.4499, 0.2342, 0.7001], ["N", 0.3345, 0.466, 0.8632], ["O", 0.3244, 0.6692, 0.6441], ["O", 0.4831, 0.9021, 0.8987], ["O", 0.3862, 0.9083, 0.6962], ["N", 0.8264, 0.1711, 0.9629], ["N", 0.9861, 0.9832, 0.9606], ["Hf", 0.8343, 0.3192, 0.8714], ["O", 0.3557, 0.9837, 0.8353], ["O", 0.191, 0.8481, 0.9638], ["Hf", 0.0379, 0.2377, 0.7233], ["O", 0.3185, 0.6634, 0.9632], ["O", 0.2542, 0.3089, 0.7094], ["O", 0.3193, 0.164, 0.9621], ["O", 0.7742, 0.4125, 0.841], ["O", 0.6713, 0.3411, 0.9644], ["Hf", 0.7602, 0.7721, 0.9289], ["Hf", 0.4201, 0.0671, 0.8791], ["N", 0.956, 0.2311, 0.8554], ["O", 0.8223, 0.1644, 0.6436], ["O", 0.7522, 0.2979, 0.9162], ["O", 0.2376, 0.6987, 0.8558], ["O", 0.6203, 0.1821, 0.8075], ["N", 0.4692, 0.3238, 0.8193], ["O", 0.0017, 0.9812, 0.6459], ["O", 0.3232, 0.0486, 0.7786], ["O", 0.1823, 0.4395, 0.7507], ["O", 0.1024, 0.6549, 0.6933], ["Ge", 0.1886, 0.5232, 0.7852], ["O", 0.5157, 0.8033, 0.8433], ["Hf", 0.1579, 0.5242, 0.6753], ["Hf", 0.8409, 0.5226, 0.9326], ["Hf", 0.2673, 0.1137, 0.819], ["O", 0.3539, 0.5984, 0.6983], ["O", 0.473, 0.226, 0.9069], ["O", 0.7842, 0.4504, 0.7071], ["O", 0.0114, 0.3615, 0.6972], ["Ge", 0.3224, 0.9847, 0.6685], ["N", 0.8713, 0.7636, 0.7007], ["Ge", 0.0111, 0.2391, 0.817], ["O", 0.5045, 0.4925, 0.6443], ["O", 0.8188, 0.9819, 0.9101], ["O", 0.9533, 0.5229, 0.895]]}, "definitions": "The barrier for holes is the channel's valence edge less the insulator's, and that for electrons is the insulator's conduction edge less the channel's. By our own rule, the glass's valence edge passes over one filled level for every 20 anions, which in oxides usually puts it 0.2 to 0.7 eV under the highest, and with nitrogen can put it further. Its conduction edge passes over up to as many empty levels that are spread over fewer than ten atoms.", "run_times": ["r²SCAN and HSE06 on the channel's crystal (8 atoms): 8 s on 16 vCPUs (Intel Xeon).", "melt, quench and vibrations of the glass with PET-MAD, 6 runs (104 atoms): 979 to 2,378 s each on 4 vCPUs (AMD EPYC, Intel Xeon).", "r²SCAN relaxation of the glass in the DFT code, 6 runs (104 atoms): 455 to 1,725 s each on 16 vCPUs (Intel Xeon).", "levels of the glass in the DFT code, once with HSE06 and twice with dielectric-dependent PBE0, 6 runs (104 atoms): 422 to 875 s each on 16 vCPUs (AMD EPYC, Intel Xeon).", "melt and quench of the insulator on the channel with PET-MAD, 10 runs (283 atoms): 790 to 2,731 s each on 16 vCPUs (AMD EPYC, Intel Xeon).", "r²SCAN relaxation of the stack in the DFT code, 10 runs (379 atoms): 293 to 1,492 s each on 16 vCPUs (Intel Xeon)."]}